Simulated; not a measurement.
{"formula": "YPd2Si2", "space_group": "I4/mmm", "property": "plasma frequency and Fermi velocity", "method": {"name": "r²SCAN", "program": "The DFT code and BoltzTraP2 26.3.1", "known_error": "In our tests on 28 metals, its plasma frequencies missed the measured ones by 13% in the median and were mostly too high, most of all in the magnets Fe and FeSn, at 1.7 and 2.6 times the measured."}, "notes": ["BoltzTraP2 interpolated the bands from 264 irreducible k-points. The sums over the Fermi surface are at 300 K, without spin–orbit coupling. The plasma frequency is Drude's, unscreened. All electrons are taken to have one mean free path λ, which isn't calculated. Correlations that make electrons heavier are left out."], "values": {"plasma_frequency_eV": 5.59, "rms_fermi_velocity_1e5_m_per_s": 6.99, "resistivity_times_mean_free_path_1e-16_ohm_m2": 11.2, "lowest_plasma_frequency_eV": 4.77, "highest_plasma_frequency_eV": 6.96, "resistivity_times_mean_free_path_along_best_axis_1e-16_ohm_m2": 7.61, "resistivity_times_mean_free_path_along_worst_axis_1e-16_ohm_m2": 14.7}, "structure": {"cell": {"a": 4.137, "c": 9.916}, "sites": [["Y", "2a", 0, 0, 0], ["Pd", "4d", 0, 0.5, 0.25], ["Si", "4e", 0, 0, 0.3827]], "relaxed_in": "r²SCAN", "starting_structure": "a calculated one from the Materials Project"}, "ground_state": {"method": "r²SCAN", "program": "dft", "energy_above_hull_meV_per_atom": 0, "magnetic_order": "none"}, "notes_on_the_results": {"notes": ["The plasma frequency is 4.77 eV in the ab plane and 6.96 along c, with a root mean square of 5.59.", "The resistivity times λ is 14.7 × 10⁻¹⁶ Ω m² in the ab plane and 7.61 along c, with a harmonic mean of 11.2."]}, "run_times": {"this_property": ["r²SCAN single point with band energies, 3 runs (5 atoms, 512 k-points): from 10 s (bands at 320 k-points) to 20 s (bands at 264 k-points) on 4 vCPUs (AMD EPYC), summing to 43 s.", "BoltzTraP2, band interpolation and Boltzmann transport, 2 runs (5 atoms, 3 bands): 7 s (89 irreducible k-points) and 7 s (264 irreducible k-points) on 4 vCPUs (Intel Xeon).", "Together these used 3.8 vCPU-minutes."]}}